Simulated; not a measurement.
{"property": "capture of carriers at a defect's level", "host": "monoclinic HfO₂", "formula": "HfO2", "space_group": "P2_1/c", "defect": "Ca on a site of Hf next to an interstitial H", "symbol": "Ca_Hf–H_i", "level": "(0/-1)", "series": ["Capture at the levels of Ca_Hf–H_i in monoclinic HfO₂", "Capture at the (0/-1) level of Ca_Hf in monoclinic HfO₂, alone and with a neighbouring defect", "Capture at the (0/-1) level of H_i in monoclinic HfO₂, alone and with a neighbouring defect"], "method": "Every value is calculated by DFT, and not measured, in our plane-wave PAW DFT code. Each is under its method's name: the screened hybrid HSE06; DD-r²SCAN, which is r²SCAN with a share of 1/ε∞ = 0.22 of unscreened exact exchange; the middle-range hybrid HISS; or plain r²SCAN, whose gap is too narrow. The cell has 144 sites, on r²SCAN's lattice, with one mean-value k-point and smooth cutoffs centred on 510 eV (HSE06 and HISS) and 540 eV (DD-r²SCAN and r²SCAN). Each charge's start came from a search of many sites, shapes and spins in r²SCAN and HSE06, on an earlier build. HSE06 relaxed those starts. To find two states that a downhill path joins, one charge's structure is then given the other charge and relaxed. Each method relaxed both states at those spins, and followed each along the line through the minima, with closed shells kept unpolarised. Lower electronic states were searched for at both minima's structures, and not at the other points. The points take a looser SCF tolerance than the default, which moved a test's energy by under 0.2 meV. Where the carrier leaves its orbital on the defect, the difference of the two curves is extended as a straight line. Levels have Kumagai and Oba's correction (Phys. Rev. B 89, 195205), and count from that method's own band edges. The ions beyond the cell are added, as a second vibration that a point charge displaces, to the relaxation energies, Huang–Rhys factors, light, barriers and cross-sections. Cross-sections follow Alkauskas, Yan and Van de Walle (Phys. Rev. B 90, 075202), on each method's anharmonic curves. All take HSE06's electron–phonon coupling with the bands within 26 meV of the edge, uncorrected for the cell's charge, and a point charge's Sommerfeld factor at HSE06's harmonic mean mass. That analysis is by our own code. There is no spin–orbit coupling, dispersion term, vibrational entropy or narrowing of the gap by vibrations.", "lab_check": {"result": "This kind missed most of the marks that were set before it was compared with measurements. Only its levels passed. The figures are HSE06's, mostly for Si, Ge and GaN, and no gate oxide or silicon nitride was checked.", "levels": "Passed in HSE06 and DD-r²SCAN, and missed in the other two. 55 of 57 were found, and missed by 0.13 eV on average (10% of the gap), and by up to 0.67. DD-r²SCAN's missed by 0.13, HISS's by 0.18 and r²SCAN's by 0.28. Differences within a host missed by 0.14 eV, which is 90% of their mean size, though those over 0.2 eV had the right sign in 93% of pairs. The only three in oxides (Ga₂O₃ and ZnO) were all about 0.4 eV too shallow (34 to 71% of their depth). HSE06's gaps of GaN and AlN are 8% too narrow, and the other hybrids' 5 to 16% too wide. Oxides' gaps may be further off.", "relaxation_energies": "Missed. 20 were too large by 0.17 eV on average (53% of the measured mean), as an offset and not a factor, and the other hybrids' were larger still. In GaN about 0.07 eV of that comes from how the measured ones are defined. Changes within a host were good to 28%, and those over 0.1 eV had the right sign in 96% of pairs. Ten phonon energies were 37% too low, largely as they leave out the ions beyond the cell.", "light": "Missed. All 16 energies were too low, by 0.45 eV on average (17%; DD-r²SCAN's missed by 12% and HISS's by 11%) and by up to 1.3 in ZnO, though changes over 0.2 eV within a host all had the right sign. Ten widths in GaN were within 11% on average, but their order was unreliable.", "cross_sections": "Missed badly. 30 of 44 got a value. The 16 that release under three times their relaxation energy were off by a median factor of 10, and by up to 10⁵. The other 14 were off by a median factor of about 6,000, and by up to 10¹⁰ or more, nearly all too low, as were all 7 at attractive centres.", "barriers": "Missed. The cross-sections' own had a value for only 11, which missed by 0.02 eV on average, or as much as their size. Of the 16 classical barriers on the curves, 8 were under 0.1 eV, and the rest were 0.12 to 2.3 eV. So a high barrier or a small cross-section here doesn't show that the real capture is slow."}, "known_error": "A random sample, of 69 levels of 25 defects, was repeated in HSE06 in a cell about twice as large, at one k-point. In gaps over 2 eV the levels moved by 0.3% of the gap on average, the relaxation energies by 1.5% of their mean and the barriers by 5% of theirs. In narrower gaps those were 1.3%, 7% and 27%, the last mostly in a few cases. Cross-sections typically moved under twofold, but at worst by over 10⁵ (in Ge). By the later, fuller set of those repeats, about one in nine distances between the minima, and one in seven Huang–Rhys factors, moved by 10% or more. Searching 26 crossings in all coordinates changed their barriers by about 20% of their mean, and lowered 5 by over 0.1 eV. In a small cell, VASP's HSE06 repeated 172 sums of the two relaxation energies to 0.3% of their mean in the wider gaps, and to 0.5% in the narrower. In one more it ended in another electronic state, and was 55% higher. A barrier that rests on an extended curve is rough. Searching 61 defects again, with three times the random moves, found a lower state at 7 of their 183 stable charges (4%).", "definitions": "Q is the mass-weighted distance along the straight line from the higher charge's minimum (x = 0) to the lower's (x = 1). A charge's relaxation energy is its energy at the other's structure above its own minimum. Its phonon energy is from the cell's curvature along Q about that minimum, and its Huang–Rhys factor counts the phonons in its relaxation. A barrier on the curves is the least classical energy at which the two states meet, with the carrier at its band's edge. Tunnelling or a crossing off the line can make a real activation energy far lower, and a repulsive centre's field adds to it. Marcus's is (released − λ)²/4λ, for the mean relaxation energy λ, where the two are within twofold. A capture is inverted if it releases more than the final charge's relaxation energy. Light's energies are vertical ones, between the level and that band's edge. They're given where they lie in the gap and both charges keep the carrier on the defect, and don't show that it glows. A width is at half height, for a Gaussian. It takes one vibration along the line for all those in the cell, and so is narrower than they would give wherever soft and stiff ones both take part. A cross-section is for direct capture by many phonons alone, into one final structure, and is the coefficient over √(3kT/m), with the density-of-states mass. It leaves out capture through excited or hydrogen-like states, other vibrations, Auger capture and light, so a real one can be far larger. The carrier is taken to be in its band, though many oxides trap holes by themselves. A host's atom between the sites, with an empty site beside it, has sometimes just swung aside by about 1 Å, with its bonds whole. A small v is a vacancy.", "notes_with_values_in_HSE06_unless_they_name_another_method": ["In this host HSE06 traps a hole with no defect, about 0.11 eV from its band's edge. So a defect binds one only by as much as its level is deeper than that.", "Some of these results are doubtful; see the notes after them."], "band_gap_eV": {"HSE06": 5.72, "DD-r²SCAN": 6.58, "HISS": 6.58, "r²SCAN": 4.59}, "level_above_valence_band_eV": {"HSE06": 0.69, "DD-r²SCAN": 1.14, "HISS": 1.18, "r²SCAN": 0.06}, "distance_between_the_minima_u½Å": {"HSE06": 3.39, "DD-r²SCAN": 3.58, "HISS": 3.74, "r²SCAN": 2.7}, "longest_move_of_an_atom_Å": {"HSE06": 0.28, "DD-r²SCAN": 0.26, "HISS": 0.24, "r²SCAN": 0.2}, "part_of_each_relaxation_energy_from_ions_beyond_the_cell_eV": 0.28, "states": [{"charge": 0, "net_spin_μB": 1, "structure_in_HSE06": "One Ca lies on a 7-fold site of Hf, with 1 H at 2.18 Å and 7 O at 2.21 to 2.48 Å. One H lies between the sites, with 1 O at 0.98 Å. Those two atoms are 2.18 Å apart.", "relaxation_is_a_rough_one_from_an_extended_curve_in": "HSE06, DD-r²SCAN, HISS and r²SCAN", "relaxation_energy_eV": {"HSE06": 1.24, "DD-r²SCAN": 1.21, "HISS": 1.43, "r²SCAN": 0.77}, "phonon_energy_meV": {"HSE06": 28, "DD-r²SCAN": 27, "HISS": 27, "r²SCAN": 18}, "Huang_Rhys_factor": {"HSE06": 38.0, "DD-r²SCAN": 38.0, "HISS": 46.0, "r²SCAN": 30.0}}, {"charge": -1, "net_spin_μB": 0, "structure_in_HSE06": "One Ca lies on a 7-fold site of Hf, with 1 H at 2.17 Å and 7 O at 2.24 to 2.37 Å. One H lies between the sites, with 1 O at 0.99 Å. Those two atoms are 2.17 Å apart.", "relaxation_energy_eV": {"HSE06": 1.55, "DD-r²SCAN": 1.56, "HISS": 1.61, "r²SCAN": 1.05}, "phonon_energy_meV": {"HSE06": 30, "DD-r²SCAN": 29, "HISS": 29, "r²SCAN": 29}, "Huang_Rhys_factor": {"HSE06": 46.0, "DD-r²SCAN": 48.0, "HISS": 50.0, "r²SCAN": 30.0}}], "electron_capture": {"reaction": "Ca_Hf–H_i(0) + e⁻ → Ca_Hf–H_i(-1)", "centre": "neutral", "energy_released_eV": {"HSE06": 5.03, "DD-r²SCAN": 5.44, "HISS": 5.4, "r²SCAN": 4.53}, "Marcus's_barrier_eV": {"HSE06": 2.36, "DD-r²SCAN": "over 2.5", "HISS": 2.48, "r²SCAN": "over 2.5"}, "emitted_light_eV": {"HSE06": 3.48, "DD-r²SCAN": 3.88, "HISS": 3.79, "r²SCAN": 3.48}, "its_width_at_0_K_eV": {"HSE06": 0.62, "DD-r²SCAN": 0.59, "HISS": 0.58, "r²SCAN": 0.58}, "doubts_on_the_cross_section": "In HSE06 the capture releases over three times its relaxation energy, where one vibration gives far too little, and other routes usually take over.", "direct_multiphonon_cross_section_at_300_K_cm²": {"HSE06": "under 1e-24", "DD-r²SCAN": "under 1e-24", "HISS": "under 1e-24", "r²SCAN": "under 1e-24"}, "in_HSE06": {"coupling_eV_per_u½Å": 0.0049, "coupling_taken_at": "Ca_Hf–H_i(0)", "Sommerfeld_factor_at_300_K": 1.0}}, "hole_capture": {"reaction": "Ca_Hf–H_i(-1) + h⁺ → Ca_Hf–H_i(0)", "centre": "attractive", "energy_released_eV": {"HSE06": 0.69, "DD-r²SCAN": 1.14, "HISS": 1.18, "r²SCAN": 0.06}, "barrier_rests_on_an_extended_curve_in": "HSE06, DD-r²SCAN, HISS and r²SCAN", "barrier_on_the_curves_eV": {"HSE06": 0.07, "DD-r²SCAN": 0.0, "HISS": 0.01}, "Marcus's_barrier_eV": {"HSE06": 0.09, "DD-r²SCAN": 0.01, "HISS": 0.02, "r²SCAN": 0.2}, "absorbed_light_that_frees_the_carrier_eV": {"HSE06": 2.24, "DD-r²SCAN": 2.7, "HISS": 2.78, "r²SCAN": 1.1}, "doubts_on_the_cross_section": "A value over 1.4e-14 cm² passes what s-wave scattering allows at 300 K, so it only shows that the capture is very fast.", "direct_multiphonon_cross_section_at_300_K_cm²": {"HSE06": 1e-13, "DD-r²SCAN": 1.5e-12, "HISS": 9e-13, "r²SCAN": 1.4e-15}, "its_range_among_the_hybrids_in_decades": 1.2, "in_HSE06": {"coupling_eV_per_u½Å": 0.046, "coupling_taken_at": "Ca_Hf–H_i(0)", "Sommerfeld_factor_at_300_K": 15.0, "coefficient_at_300_K_cm³_per_s": 6.9e-07, "cross_section_cm²": {"150 K": 9.8e-14, "450 K": 1e-13}, "its_activation_energy_near_300_K_eV": 0.0}}, "agreement_between_methods": {"the_level_lies": {"in the gap's lower half": "HSE06, DD-r²SCAN, HISS and r²SCAN"}, "the_lower_barrier_on_the_curves_is": {"the hole's": "HSE06, DD-r²SCAN, HISS and r²SCAN"}, "the_electron's_capture_is": {"inverted": "HSE06, DD-r²SCAN, HISS and r²SCAN"}, "the_hole's_capture_is": {"not inverted": "HSE06, DD-r²SCAN, HISS and r²SCAN"}, "range_of_λ_among_the_hybrids_as_percent_of_its_mean": 9}, "atoms_in_HSE06": {"orbital_that_takes_the_carrier": "By Löwdin's projections at x = 0.5 and one k-point, which can make like atoms differ, it has 48% on O9 (mostly p) and 28% on O12 (mostly p), and 10% on the half of the atoms that is furthest from the defect.", "bonds_and_near_distances_that_change_most_Å_from_0_to_-1": ["O9–O12 2.31 → 2.72", "O9–Ca1 2.476 → 2.304", "Hf2–O9 2.117 → 1.996", "Hf3–O14 2.139 → 2.255", "Hf2–O13 2.187 → 2.284", "Hf2–O11 2.145 → 2.237", "Hf3–O9 2.071 → 1.984"], "columns": "atom | place at x = 0, in Å from the defect's middle | move to x = 1, in Å | moments at x = 0 and 1, in μB | Bader charges likewise", "nearest_atoms": ["Ca1 | -0.98 0.35 0.32 | 0.01 -0.03 0.02 | 0.02 0.00 | 1.58 1.58", "H1 | 0.98 -0.35 -0.32 | 0.00 0.01 -0.04 | 0.00 0.00 | 0.60 0.61", "O1 | 0.52 -1.22 -0.41 | 0.02 0.00 -0.06 | 0.01 0.00 | -1.34 -1.35", "O2 | 1.08 1.18 0.57 | 0.03 -0.01 -0.08 | 0.02 0.00 | -1.37 -1.37", "O3 | -1.57 1.80 -1.23 | 0.01 -0.01 0.00 | 0.00 0.00 | -1.40 -1.40", "O5 | -2.48 -0.99 1.38 | -0.06 0.02 -0.01 | 0.01 0.00 | -1.41 -1.41", "O6 | -1.98 -0.89 -1.42 | 0.00 0.00 -0.01 | 0.00 0.00 | -1.41 -1.41", "Hf1 | 2.19 -2.46 -0.14 | 0.00 0.00 -0.01 | 0.00 0.00 | 2.75 2.75", "O7 | 2.76 -0.93 1.26 | 0.00 -0.02 -0.01 | 0.00 0.00 | -1.41 -1.41", "O8 | 3.17 -0.83 -1.36 | 0.00 0.00 0.00 | 0.00 0.00 | -1.41 -1.41", "O9 | -0.06 -0.45 2.48 | 0.01 -0.01 -0.17 | 0.59 0.00 | -0.97 -1.35", "O10 | 0.80 -0.45 -3.04 | 0.00 0.01 -0.01 | 0.00 0.00 | -1.36 -1.36", "Hf2 | 1.72 0.69 2.48 | -0.11 -0.06 -0.04 | 0.01 0.00 | 2.76 2.75", "Hf3 | -1.35 -2.01 2.90 | 0.09 0.10 0.00 | 0.00 0.00 | 2.76 2.75", "O11 | 3.29 1.78 1.51 | -0.01 -0.01 -0.01 | 0.00 0.00 | -1.41 -1.41", "O12 | -0.42 -1.16 4.64 | -0.12 -0.17 0.20 | 0.31 0.00 | -1.18 -1.36", "O13 | 2.79 1.71 4.09 | -0.02 -0.01 0.00 | 0.00 0.00 | -1.41 -1.41", "O14 | -2.34 -3.48 4.11 | -0.01 -0.02 -0.01 | 0.00 0.00 | -1.41 -1.41"]}, "curves_in_HSE06": {"columns": "x | Q in u½Å | the cell's energy in eV above its own minimum, of Ca_Hf–H_i(0) | of Ca_Hf–H_i(-1). Brackets mark a point that the curve leaves out, as one charge's electrons are changing their state there or before it, and a dash one that wasn't obtained.", "points": ["-1.38 | -4.67 | 2.636 | (8.056)", "-1.05 | -3.57 | 1.429 | 5.879", "-0.72 | -2.44 | 0.624 | 3.998", "-0.38 | -1.29 | 0.165 | 2.500", "0.00 | 0.00 | 0.000 | 1.268", "0.25 | 0.85 | 0.062 | 0.701", "0.50 | 1.69 | 0.229 | 0.307", "0.75 | 2.54 | (0.444) | 0.076", "1.00 | 3.39 | (0.550) | 0.000", "1.34 | 4.53 | (0.697) | 0.136", "1.71 | 5.80 | (1.134) | 0.596", "2.10 | 7.10 | (1.905) | 1.398", "2.50 | 8.46 | – | 2.600"]}, "host_crystal": {"primitive_cell_Å": ["5.1136 0.0000 -0.0068", "0.0000 5.1816 0.0000", "-0.8647 0.0000 5.2237"], "supercell_matrix": [[-1, 2, -1], [1, 2, 1], [2, -1, -1]], "nearest_image_Å": 12.4, "means_over_directions_in_r²SCAN": {"optical_permittivity": 4.55, "static_permittivity": 17.6, "mean_longitudinal_optical_phonon_meV": 83}, "masses_of_one_band_and_valley_in_HSE06": {"electron": {"density_of_states": 1.6, "harmonic_mean": 1.3}, "hole": {"density_of_states": 3.1, "harmonic_mean": 2.7}}}, "notes_on_the_results": {"notes_with_values_in_HSE06_unless_they_name_another_method": ["Ca_Hf–H_i(0) is never the lowest charge (a negative U), by at least 0.23 eV: +1 and -1 are equal at 0.92 eV from the valence band's edge."]}, "run_times": ["HSE06 relaxation and search for lower electronic states in our DFT code, 3 runs (145 atoms): 28 to 34 s each on one H100.", "HSE06 in our DFT code: both charges' relaxations, the points of both curves, and the searches for lower electronic states (145 atoms): 247 s on one H100.", "HSE06 relaxation of the perfect supercell, and band edges in the primitive cell, in our DFT code (144 atoms): 19 s on one H200.", "HSE06 electron–phonon couplings with the band edges in our DFT code (145 atoms): 131 s on one H100.", "DD-r²SCAN in our DFT code: both charges' relaxations, the points of both curves, and the searches for lower electronic states (145 atoms): 332 s on one H100.", "DD-r²SCAN relaxation of the perfect supercell, and band edges in the primitive cell, in our DFT code (144 atoms): 17 s on one H200.", "HISS in our DFT code: both charges' relaxations, the points of both curves, and the searches for lower electronic states (145 atoms): 362 s on one H100.", "HISS relaxation of the perfect supercell, and band edges in the primitive cell, in our DFT code (144 atoms): 49 s on one H200.", "r²SCAN in our DFT code: both charges' relaxations, the points of both curves, and the searches for lower electronic states (145 atoms): 1,347 s on 32 vCPUs (AMD EPYC 9755).", "r²SCAN relaxation of the perfect supercell, and band edges in the primitive cell, in our DFT code (144 atoms): 20 s on 32 vCPUs (AMD EPYC)."]}